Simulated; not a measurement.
{"formula": "MgNiCo2O6", "space_group": "P-1", "property": "electric field gradients and quadrupole couplings", "method": {"name": "r²SCAN+U (U = 2.4 eV on Ni and 2.3 eV on Co)", "program": "our DFT code", "known_error": "In our tests on 74 crystals, none a known magnet or with a U, 83 quadrupole couplings lay typically 10% from the measured ones, but small ones can be far off, and in four salts with nearly degenerate d orbitals Fe's Mössbauer splittings were mostly 1.6 to 3 times too large."}, "notes": ["The gradients are for atoms at rest. Vzz is the tensor's principal value of largest size. A coupling is the size of eQVzz/h, for the isotope's tabulated quadrupole moment Q (Stone, IAEA, INDC(NDS)-0833, 2021). A site's number counts its element's sites in the structure's order.", "The gradient at Ni is less sure than the known error says. In our repeats of gradients over 0.3 × 10²¹ V/m² that passed our other checks, our DFT code's and VASP's sizes differed by over a quarter at 17 of 48 sites of Ni and 12 of 44 of Ir, against 4% of all others.", "The gradients are those of the magnetic state, whose order, uneven filling of the orbitals or slight distortion can give a site a gradient or an asymmetry that the structure's symmetry forbids. Where it makes a site's atoms differ, the largest is given. An NQR line leaves out the hyperfine field of that order, which would split it.", "The remaining notes are on the crystal's structure and ground state.", "The crystal's structure is within 0.1 Å of space group C2/m.", "In our tests on oxides, the gap in r²SCAN with a U missed measured ones by 0.5 eV on average, and was about as often too wide as too narrow.", "r²SCAN+U can choose the wrong magnetic order, or give one to a crystal that really has none.", "With a U, an order of the d orbitals can distort a crystal far more than it really does."], "caution": "Some of these results are doubtful; see the notes after them.", "structure": {"cell": {"a": 2.852, "b": 5.914, "c": 6.335, "alpha": 103.28, "beta": 102.42, "gamma": 90.19}, "sites": [["Mg", "1a", 0, 0, 0], ["Ni", "1c", 0, 0.5, 0], ["Co", "2i", 0.32, 0.176, 0.6522], ["O", "2i", 0.1498, 0.6241, 0.3345], ["O", "2i", 0.1789, 0.0417, 0.3454], ["O", "2i", 0.4898, 0.2389, 0.9643]], "relaxed_in": "r²SCAN+U (U = 2.4 eV on Ni and 2.3 eV on Co)", "starting_structure": "a calculated one from the Materials Project"}, "values": {"sites": {"Mg": {"Vzz_1e21_V_per_m2": 1.38, "asymmetry": 0.64, "isotope": "25Mg", "quadrupole_coupling_size_MHz": 6.66, "highest_NQR_line_MHz": 1.87}, "Ni": {"Vzz_1e21_V_per_m2": -2.04, "asymmetry": 0.61, "isotope": "61Ni", "quadrupole_coupling_size_MHz": 7.98, "highest_NQR_line_MHz": 4.23}, "Co": {"Vzz_1e21_V_per_m2": -13.8, "asymmetry": 0.34, "Vzz_axis": "towards a neighbouring O", "isotope": "59Co", "quadrupole_coupling_size_MHz": 140, "highest_NQR_line_MHz": 29.6}, "O1": {"Vzz_1e21_V_per_m2": 6.04, "asymmetry": 0.9, "isotope": "17O", "quadrupole_coupling_size_MHz": 3.74, "highest_NQR_line_MHz": 1.0}, "O2": {"Vzz_1e21_V_per_m2": -2.23, "asymmetry": 0.7, "isotope": "17O", "quadrupole_coupling_size_MHz": 1.38, "highest_NQR_line_MHz": 0.385}, "O3": {"Vzz_1e21_V_per_m2": 6.88, "asymmetry": 0.43, "isotope": "17O", "quadrupole_coupling_size_MHz": 4.26, "highest_NQR_line_MHz": 1.24}}}, "ground_state": {"method": "r²SCAN+U", "program": "our DFT code", "energy_above_hull_meV_per_atom": 133, "magnetic_order": "antiferromagnetic"}, "notes_on_the_results": {"notes": ["By Löwdin's projections, Co's d orbitals hold 7.10 electrons, and dxy + dx²−y² − (dxz + dyz)/2 − dz² is −0.46, with z along the axis of Vzz. These counts move charge from anions to cations, so they compare only between sites with like neighbours, and to about 0.03 electron. A positive imbalance makes Vzz more positive, but uneven p orbitals, which aren't counted, often outweigh it.", "Where the asymmetry is near 1, Vzz's sign and axis say little.", "The remaining notes are on the crystal's structure and ground state.", "The crystal's relaxation began in space group C2/m with 10 atoms in the primitive cell, and didn't keep that symmetry.", "Another structure of this formula, one from the Materials Project in space group Cm, lies 8 meV per atom below the crystal.", "The electrons with a U may settle in several states, and this is the lowest that a search found in this cell."]}, "run_times": {"this_property": ["Our DFT code, r²SCAN+U single point with electric field gradients (20 atoms, 210 k-points, spin-polarised): 89 s on 16 vCPUs (AMD EPYC).", "Our DFT code, r²SCAN+U single point (20 atoms, 210 k-points, spin-polarised): 93 s on 16 vCPUs (AMD EPYC).", "Together these used 49 vCPU-minutes."]}}